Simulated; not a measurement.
{"film": "amorphous In–Zn oxide (In:Zn = 1:3)", "defect": "one added H", "method": "Plane-wave PAW DFT in VASP 6.6.1, with the potentials In_d, Ga_d_GW, Zn, O and H, at 450 eV, in a periodic amorphous cell of about 72 metal atoms, made self-consistent at the one k-point (¼, ¼, ¼). Each run begins with a rough one in PBEsol, which in a charged cell gives a BRMIX warning, as it starts from neutral atoms. Every run is a single point at a structure that r²SCAN relaxed in our DFT code, in a cell that a learned potential had quenched. A defect's structure is a minimum from a search about one site. It needn't be the lowest there, nor its charge the stable one. The cell has one defect for about 100 O, and a uniform background cancels any charge. Its O are matched to the perfect film's by the least movement, which also names any vacant site, and a distance from the defect is from the nearest of that site and its H. r²SCAN and LAK are meta-GGAs, and HSE06 is a screened hybrid. A shift is a core electron's binding energy, as XPS sees it, less its element's mean in the perfect cell. An initial-state shift has no hole, and is that of the depth of r²SCAN's 1s level, for the metals too. A shift with the hole comes from the cost in total energy of taking an electron from one atom's O 1s, In 3d, Ga 2p or Zn 2p shell and out of the cell, while the valence electrons relax, without spin, and the atoms and the other core electrons are held. That cost less the 1s level's depth is set against its mean over eight O, or two atoms of that metal, drawn at random from the perfect cell, and the difference is added to the initial-state shift. A defect's cell is aligned with the perfect one on the levels of the half of the atoms that lie furthest from the defect. The atoms described are any hydroxyl's O, the nearest metal to any H on metal and, where electrons are trapped, the nearby metal or pair of metals whose spheres gain most s electrons in r²SCAN. Beside an H, those must also match the metals that hold the electrons in our DFT code. If that leaves no O or no metal, the most changed one is added, which is that within 4 Å whose 1s level the defect moves most, up or down. In, Ga and Zn count as bonded to O within 2.65, 2.35 and 2.5 Å, and to H within 2.45, 2.2 and 2.25, and H to O within 1.3.", "film's_making": "The film is modelled by 7 cubic, periodic and stoichiometric cells of 153 atoms, with no surface and no hydrogen of their own. A learned potential cooled each from a melt, at 30 K/ps from 1,900 to 700 K, at no pressure. Most compositions were cooled more slowly, but those like this one then tend to crystallise. 3 more of this film's cells were dropped for beginning to crystallise. r²SCAN relaxed the cells to zero pressure, though a cube keeps a shear stress of about 1 GPa, and aged them: it put a vacancy (neutral, and +2) or a proton at each O, or a hydride beside each metal atom, relaxed, undid that and relaxed again, and kept any form that was over 0.04 eV lower with no O–O or metal–metal bond. A wider search can still find lower ones. A sputtered or ALD film isn't made so, and its structure may differ.", "known_errors": "An initial-state shift can have the wrong sign beside a defect: in our first 450 or so defects, r²SCAN's hole added 0.4 to 1.0 eV at a hydroxyl, and took 0.3 to 1.0 eV from a metal with trapped electrons, 0.2 ± 0.1 from a hydride's metal and 0.1 ± 0.2 from an O beside a vacancy. Beside a charged defect that was alone, with no free carriers, the shifts would be roughly 0.2 eV higher for each positive charge and lower for each negative one, which can be 100% of them, and that isn't added. The few drawn atoms leave the zero of the shifts with a hole unsure by about 0.04 eV, or 8% of a shift of 0.5 eV. In five defects' cells, a cutoff of 600 eV or four k-points moved r²SCAN's shifts by at most 0.01 eV, or 2% of their mean size. Between gases, such shifts were within about 5% of those of PySCF with all electrons, though each metal had only two or three gases. No larger cell was tried, and no second code has repeated a film.", "lab_check": "Against hydroxyls' measured O 1s shifts in eight crystalline hydroxides and oxyhydroxides, r²SCAN's were 14% (0.16 eV) off on average, mostly too small, which passes our bar of 25%. LAK's and HSE06's were 12% off. In amorphous InGaZnO₄, ZnGa₂O₄ and ZnAl₂O₄, seven separations of O 1s from a metal's line, less the same in that metal's own oxide, were 92% (0.23 eV) off in r²SCAN, which misses that bar, though the sources themselves scatter by 0.1 to 0.3 eV. The shifts of metal–metal bonds in GaSe and InSe had the right sign and were 33% too small, but are too few for a test. No shift at a vacancy or a hydride was checked.", "series": "XPS shifts: added H atoms in amorphous In–Zn oxide (In:Zn = 1:3)", "cell": {"name": "cell 2, site 141", "atoms_with_no_defect": "In18 Zn54 O81", "side_Å": 12.27, "film's_density_g/cm³": 6.03}, "charge": "−1", "hydrogen_is": "a hydroxyl", "atoms_within_4_Å_of_the_defect_or_described_below,_by_their_numbers_in_this_cell,_xyz_in_Å": "H 153: 0.00 0.00 0.00; O 136: -0.15 -0.94 0.34; O 77: -0.38 1.34 -0.77; In 6: -1.83 -0.75 -1.18; Zn 61: -0.23 -0.38 2.31; Zn 44: 1.29 -2.24 0.11; In 11: 1.22 1.02 -2.14; O 125: -0.19 -0.58 -2.62; Zn 36: -0.05 2.59 0.75; O 128: -0.93 1.42 2.10; Zn 42: 2.78 0.15 1.07; O 85: 2.73 1.04 -0.63; O 141: -3.02 -0.71 0.62; O 87: 1.66 -0.04 2.70; Zn 56: -2.79 1.11 1.30; O 107: 3.02 -1.76 0.67; In 5: -1.98 2.60 -1.61; O 120: -2.73 0.78 -2.34; Zn 70: 0.76 -2.21 -2.86; O 140: 0.81 -3.46 -1.29; O 117: 1.71 3.25 1.16; Zn 18: -2.56 -2.19 1.89; O 143: -1.23 -1.69 3.29; In 16: 5.00 -0.42 2.30", "about_this_form": ["In r²SCAN this form's highest filled level lies over the conduction edge or within 0.3 eV of it, so in a larger cell the band may take its electrons.", "Its H is bonded as at charge +1, and metals nearby trap the two further electrons. Except in Ga-rich films with no In, such forms nearly always lie over their site's form at +1 in HSE06, even with the Fermi level at the conduction edge."], "atoms": [{"line": "O 1s of atom 136", "is": "a hydroxyl's O", "neighbours_(and_how_many_O_each_metal_has)": "Zn at 1.96 Å (4 O), Zn at 2.06 Å (4 O), In at 2.27 Å (6 O); H at 1.007 Å", "from_the_defect_Å": 1.01, "in_the_perfect_film": "Zn at 1.89 Å (4 O), Zn at 1.93 Å (4 O), In at 2.10 Å (6 O)", "moved_from_there_Å": 0.19, "initial-state_shift_in_r²SCAN_eV": 1.14, "of_which_the_change_from_the_perfect_film_eV": 1.68, "shift_with_the_hole_eV": {"r²SCAN": 1.75, "LAK": 1.89, "HSE06": 1.79}}, {"line": "In 3d of atom 16", "is": "a metal with a share of the trapped electrons", "neighbours": "O at 2.12, 2.14, 2.27 and 2.38 Å; nearest metal Zn at 2.61 Å", "from_the_defect_Å": 5.52, "in_the_perfect_film": "O at 2.09, 2.09, 2.10, 2.13 and 2.32 Å; nearest metal Zn at 2.94 Å", "moved_from_there_Å": 0.38, "s_electrons_gained_in_r²SCAN": 0.16, "initial-state_shift_in_r²SCAN_eV": 0.09, "of_which_the_change_from_the_perfect_film_eV": -0.1, "shift_with_the_hole_eV": {"r²SCAN": -0.81, "LAK": -0.9, "HSE06": -0.99}}], "other_atoms_within_4_Å": {"columns": "the atom (and its neighbours), its distance from the defect in Å, its initial-state shift in r²SCAN, and the change in that from the perfect film, in eV", "rows": ["O 77 (In3Zn) 1.59 -0.12 0.24", "In 6 (6 O) 2.30 0.51 0.62", "Zn 61 (4 O) 2.36 0.24 0.59", "Zn 44 (4 O) 2.59 0.25 0.16", "In 11 (5 O) 2.66 0.28 0.32", "O 125 (In2Zn2) 2.69 0.34 0.26", "Zn 36 (4 O) 2.70 0.10 0.10", "O 128 (InZn3) 2.70 0.21 0.07", "Zn 42 (3 O, was 4 O) 2.98 0.78 0.50", "O 85 (InZn3) 2.99 0.24 0.27", "O 141 (InZn3) 3.17 0.79 0.18", "O 87 (Zn4) 3.17 0.59 0.18", "Zn 56 (4 O) 3.27 0.12 -0.05", "O 107 (InZn3, was In2Zn3) 3.56 -0.01 -0.26", "In 5 (5 O) 3.64 0.16 0.22", "O 120 (In2Zn2) 3.68 0.15 0.22", "Zn 70 (4 O) 3.69 0.23 0.18", "O 140 (Zn4) 3.78 0.09 0.17", "O 117 (Zn4) 3.85 0.12 0.14", "Zn 18 (4 O) 3.86 -0.04 0.10", "O 143 (InZn3) 3.90 0.35 0.27"]}, "initial-state_shifts_in_r²SCAN_of_the_cell's_80_O_other_than_a_hydroxyl's": {"mean_change_from_the_perfect_film_of_the_11_within_4_Å_eV": 0.16, "greatest_eV": {"here": 0.79, "at_the_same_sites_in_the_perfect_film": 0.61}, "number_over_+0.8_eV": {"here": 0, "at_the_same_sites_in_the_perfect_film": 0}}, "rough_addition_to_the_shifts_beside_the_defect_if_it_were_alone,_with_no_background_or_free_carriers,_as_a_point_charge_in_the_film's_calculated_static_permittivity_eV": -0.21, "mean_seconds_for_one_hole_on_16_vCPUs,_with_the_last_two_starting_from_r²SCAN's_orbitals": {"the start in PBEsol": 128, "r²SCAN": 242, "LAK": 285, "HSE06": 1588}, "run_times": ["r²SCAN ground state, with core levels and field gradients, in VASP, 2 runs (153 to 154 atoms): 283 to 330 s each on 16 vCPUs (AMD EPYC, Intel Xeon).", "single points with a core hole in r²SCAN, then LAK, then HSE06, in VASP, 2 runs (154 atoms): 1,810 to 2,678 s each on 16 vCPUs (AMD EPYC).", "LAK ground state, with core levels and field gradients, in VASP (154 atoms): 394 s on 16 vCPUs (Intel Xeon).", "HSE06 ground state, with core levels and field gradients, in VASP (154 atoms): 2,776 s on 16 vCPUs (AMD EPYC)."]}